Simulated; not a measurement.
{"material": "amorphous BaMgO₂ on GaN", "family": "amorphous insulators on GaN and silicon carbide", "design": {"channel": "GaN", "host": "Mg", "guest": "Ba", "share": 0.5, "nitrogen": 0}, "what": "one periodic stack of amorphous BaMgO₂ and GaN(0001), with two interfaces", "formula": "Ba28Ga120Mg28H18N120O65", "method": "Quenched from the melt with the learned potential PET-MAD, and partly relaxed in r²SCAN with the channel's inner planes held. The barriers use this stack's line-up, HSE06 edges for the channel, and dielectric-dependent PBE0 edges for the vibrating glass. The channel is two mirrored halves, whose backs are capped with hydrogen and face each other across a gap.", "check_against_measurements": {"summary": "Barriers for holes were compared with 18 photoemission values from three groups, mostly of simple oxides on GaN. A change of insulator within one group's values was 0.63 eV off, against 1.03 eV for predicting no change, but among the metal oxides alone it was hardly better than predicting no change. Barriers for electrons failed the same check (1.6 eV off, no better than no change), and oxynitrides, the interface's own dipole and the other properties are unchecked.", "properties": {"barrier for holes": {"bar": "missed, with an error in a change of 0.63 eV, where 0.5 was allowed and predicting no change gives 1.03", "least_change_taken_as_resolved": "0.65 eV"}}, "failed": {"barrier for electrons": "an error in a change of 1.63 eV, against a bar of 0.50 and 1.60 for predicting no change"}}, "known_limit": "Against 12 measured cases on GaN and SiC, ten of this method's conduction edges were within about 0.8 eV, as often high as low. MgO's was about 3 eV too low, and that of an oxide of Al and Ti 1.5 eV too high. So a change in the barrier for electrons between insulators was no better than predicting none.", "caveats": ["By our own rule, a cell is partly crystallised if its cations' strongest Bragg peak is over half a perfect crystal's. Glassy ones have 0.15 to 0.4 of it, and some lie between.", "The hybrid's gaps of these glasses can miss those of real films by about 2 eV either way. Silica's is 9.9 eV against a measured 8.9 (Afanas'ev and Stesmans, 2000), and MgO's barriers on GaN are 2.3 eV for holes and 0.1 for electrons, against a measured 1.2 and 2.8 (Supardan and colleagues, 2019)."], "against_photoemission": "This very pair wasn't compared. In the check's MgO on GaN, the insulator's conduction edge over the channel's valence edge is 2.91 eV below one group's measured value, and the barrier for holes is 1.12 eV above one group's measured value. This design may miss by another amount.", "quench_ps": 13.8, "partly_crystallised": false, "strongest_bragg_peak_of_the_cations": 0.172, "barriers_ev": {"electrons": 1.447, "holes": 0.09}, "r2scan_gap_at_one_k_point_ev": 1.365, "largest_force_left_ev_angstrom": 0.067, "structure_from_learned_potential": {"lattice_angstrom": [[9.567, 5.524, 0.0], [-9.567, 5.524, 0.0], [0.0, 0.0, 50.795]], "sites_fractional": [["Ga", 0.0142, 0.5007, 0.5475], ["Ga", 0.1592, 0.8297, 0.5546], ["Ga", 0.9963, 0.0018, 0.5526], ["Ga", 0.1647, 0.3524, 0.5482], ["Ga", 0.3162, 0.65, 0.5484], ["Ga", 0.3319, 0.1681, 0.5458], ["Ga", 0.4954, 0.4985, 0.5538], ["Ga", 0.6608, 0.8316, 0.5524], ["Ga", 0.4907, 0.9926, 0.5573], ["Ga", 0.6636, 0.3269, 0.5567], ["Ga", 0.8291, 0.6638, 0.5537], ["Ga", 0.829, 0.1663, 0.5533], ["N", 0.1658, 0.6753, 0.5372], ["N", 0.3267, 0.9973, 0.541], ["N", 0.1654, 0.1759, 0.5413], ["N", 0.339, 0.4991, 0.5366], ["N", 0.4883, 0.8255, 0.5412], ["N", 0.502, 0.3346, 0.5407], ["N", 0.6632, 0.6632, 0.5403], ["N", 0.8288, 0.9993, 0.5398], ["N", 0.6576, 0.159, 0.5416], ["N", 0.8366, 0.4968, 0.5422], ["N", 0.9958, 0.8336, 0.5404], ["N", 0.9898, 0.3255, 0.5368], ["Ga", 0.1668, 0.6689, 0.4995], ["Ga", 0.3331, 0.9968, 0.5015], ["Ga", 0.1647, 0.167, 0.5006], ["Ga", 0.3355, 0.5003, 0.4992], ["Ga", 0.4996, 0.8336, 0.5019], ["Ga", 0.503, 0.3359, 0.5012], ["Ga", 0.6665, 0.6668, 0.5018], ["Ga", 0.8325, 0.0001, 0.5015], ["Ga", 0.6651, 0.1655, 0.5027], ["Ga", 0.8323, 0.4994, 0.5021], ["Ga", 0.9994, 0.8326, 0.5019], ["Ga", 0.9973, 0.331, 0.4993], ["N", 0.0, 0.5, 0.4886], ["N", 0.1667, 0.8333, 0.4886], ["N", 0.0, 0.0, 0.4886], ["N", 0.1667, 0.3333, 0.4886], ["N", 0.3333, 0.6667, 0.4886], ["N", 0.3333, 0.1667, 0.4886], ["N", 0.5, 0.5, 0.4886], ["N", 0.6667, 0.8333, 0.4886], ["N", 0.5, 0.0, 0.4886], ["N", 0.6667, 0.3333, 0.4886], ["N", 0.8333, 0.6667, 0.4886], ["N", 0.8333, 0.1667, 0.4886], ["Ga", 0.0, 0.5, 0.4501], ["Ga", 0.1667, 0.8333, 0.4501], ["Ga", 0.0, 0.0, 0.4501], ["Ga", 0.1667, 0.3333, 0.4501], ["Ga", 0.3333, 0.6667, 0.4501], ["Ga", 0.3333, 0.1667, 0.4501], ["Ga", 0.5, 0.5, 0.4501], ["Ga", 0.6667, 0.8333, 0.4501], ["Ga", 0.5, 0.0, 0.4501], ["Ga", 0.6667, 0.3333, 0.4501], ["Ga", 0.8333, 0.6667, 0.4501], ["Ga", 0.8333, 0.1667, 0.4501], ["N", 0.1667, 0.6667, 0.4375], ["N", 0.3333, 1.0, 0.4375], ["N", 0.1667, 0.1667, 0.4375], ["N", 0.3333, 0.5, 0.4375], ["N", 0.5, 0.8333, 0.4375], ["N", 0.5, 0.3333, 0.4375], ["N", 0.6667, 0.6667, 0.4375], ["N", 0.8333, 1.0, 0.4375], ["N", 0.6667, 0.1667, 0.4375], ["N", 0.8333, 0.5, 0.4375], ["N", 0.0, 0.8333, 0.4375], ["N", 1.0, 0.3333, 0.4375], ["Ga", 0.1667, 0.6667, 0.399], ["Ga", 0.3333, 1.0, 0.399], ["Ga", 0.1667, 0.1667, 0.399], ["Ga", 0.3333, 0.5, 0.399], ["Ga", 0.5, 0.8333, 0.399], ["Ga", 0.5, 0.3333, 0.399], ["Ga", 0.6667, 0.6667, 0.399], ["Ga", 0.8333, 1.0, 0.399], ["Ga", 0.6667, 0.1667, 0.399], ["Ga", 0.8333, 0.5, 0.399], ["Ga", 0.0, 0.8333, 0.399], ["Ga", 1.0, 0.3333, 0.399], ["N", 0.0, 0.5, 0.3864], ["N", 0.1667, 0.8333, 0.3864], ["N", 0.0, 0.0, 0.3864], ["N", 0.1667, 0.3333, 0.3864], ["N", 0.3333, 0.6667, 0.3864], ["N", 0.3333, 0.1667, 0.3864], ["N", 0.5, 0.5, 0.3864], ["N", 0.6667, 0.8333, 0.3864], ["N", 0.5, 0.0, 0.3864], ["N", 0.6667, 0.3333, 0.3864], ["N", 0.8333, 0.6667, 0.3864], ["N", 0.8333, 0.1667, 0.3864], ["Ga", 0.0, 0.5, 0.3479], ["Ga", 0.1667, 0.8333, 0.3479], ["Ga", 0.0, 0.0, 0.3479], ["Ga", 0.1667, 0.3333, 0.3479], ["Ga", 0.3333, 0.6667, 0.3479], ["Ga", 0.3333, 0.1667, 0.3479], ["Ga", 0.5, 0.5, 0.3479], ["Ga", 0.6667, 0.8333, 0.3479], ["Ga", 0.5, 0.0, 0.3479], ["Ga", 0.6667, 0.3333, 0.3479], ["Ga", 0.8333, 0.6667, 0.3479], ["Ga", 0.8333, 0.1667, 0.3479], ["N", 0.1667, 0.6667, 0.3352], ["N", 0.3333, 1.0, 0.3352], ["N", 0.1667, 0.1667, 0.3352], ["N", 0.3333, 0.5, 0.3352], ["N", 0.5, 0.8333, 0.3352], ["N", 0.5, 0.3333, 0.3352], ["N", 0.6667, 0.6667, 0.3352], ["N", 0.8333, 1.0, 0.3352], ["N", 0.6667, 0.1667, 0.3352], ["N", 0.8333, 0.5, 0.3352], ["N", 0.0, 0.8333, 0.3352], ["N", 1.0, 0.3333, 0.3352], ["H", 0.3333, 1.0, 0.3152], ["H", 0.1667, 0.1667, 0.3152], ["H", 0.3333, 0.5, 0.3152], ["H", 0.5, 0.8333, 0.3152], ["H", 0.6667, 0.6667, 0.3152], ["H", 0.6667, 0.1667, 0.3152], ["H", 0.8333, 0.5, 0.3152], ["H", 0.0, 0.8333, 0.3152], ["H", 1.0, 0.3333, 0.3152], ["Ga", 0.0043, 0.5009, 0.0097], ["Ga", 0.1643, 0.8328, 1.0], ["Ga", 0.9982, 0.9988, 0.0008], ["Ga", 0.1778, 0.3393, 0.9985], ["Ga", 0.3299, 0.6692, 0.9967], ["Ga", 0.3314, 0.1645, 0.0113], ["Ga", 0.5062, 0.5052, 0.9989], ["Ga", 0.664, 0.8296, 0.9972], ["Ga", 0.5034, 0.0044, 0.9982], ["Ga", 0.674, 0.3366, 0.9983], ["Ga", 0.8399, 0.6753, 0.998], ["Ga", 0.8352, 0.1668, 0.999], ["N", 0.1689, 0.6703, 0.014], ["N", 0.3341, 0.9975, 0.0132], ["N", 0.1656, 0.169, 0.014], ["N", 0.3395, 0.5064, 0.0116], ["N", 0.4982, 0.8346, 0.0108], ["N", 0.5037, 0.3337, 0.0124], ["N", 0.6718, 0.6676, 0.0123], ["N", 0.8296, 0.9985, 0.0121], ["N", 0.6709, 0.1703, 0.0123], ["N", 0.8361, 0.5046, 0.0122], ["N", 0.001, 0.8353, 0.0135], ["N", 0.0057, 0.3327, 0.0125], ["Ga", 0.1705, 0.6698, 0.0522], ["Ga", 0.334, 0.9961, 0.0522], ["Ga", 0.1628, 0.1666, 0.0525], ["Ga", 0.3346, 0.5018, 0.0501], ["Ga", 0.5003, 0.8332, 0.0497], ["Ga", 0.5042, 0.3376, 0.0518], ["Ga", 0.6679, 0.6681, 0.0504], ["Ga", 0.8314, 0.9987, 0.0505], ["Ga", 0.6671, 0.1667, 0.0505], ["Ga", 0.831, 0.5015, 0.0516], ["Ga", 0.9995, 0.833, 0.0512], ["Ga", 0.0002, 0.3298, 0.0518], ["N", 0.0, 0.5, 0.0637], ["N", 0.1667, 0.8333, 0.0637], ["N", 0.0, 0.0, 0.0637], ["N", 0.1667, 0.3333, 0.0637], ["N", 0.3333, 0.6667, 0.0637], ["N", 0.3333, 0.1667, 0.0637], ["N", 0.5, 0.5, 0.0637], ["N", 0.6667, 0.8333, 0.0637], ["N", 0.5, 0.0, 0.0637], ["N", 0.6667, 0.3333, 0.0637], ["N", 0.8333, 0.6667, 0.0637], ["N", 0.8333, 0.1667, 0.0637], ["Ga", 0.0, 0.5, 0.1023], ["Ga", 0.1667, 0.8333, 0.1023], ["Ga", 0.0, 0.0, 0.1023], ["Ga", 0.1667, 0.3333, 0.1023], ["Ga", 0.3333, 0.6667, 0.1023], ["Ga", 0.3333, 0.1667, 0.1023], ["Ga", 0.5, 0.5, 0.1023], ["Ga", 0.6667, 0.8333, 0.1023], ["Ga", 0.5, 0.0, 0.1023], ["Ga", 0.6667, 0.3333, 0.1023], ["Ga", 0.8333, 0.6667, 0.1023], ["Ga", 0.8333, 0.1667, 0.1023], ["N", 0.1667, 0.6667, 0.1149], ["N", 0.3333, 1.0, 0.1149], ["N", 0.1667, 0.1667, 0.1149], ["N", 0.3333, 0.5, 0.1149], ["N", 0.5, 0.8333, 0.1149], ["N", 0.5, 0.3333, 0.1149], ["N", 0.6667, 0.6667, 0.1149], ["N", 0.8333, 1.0, 0.1149], ["N", 0.6667, 0.1667, 0.1149], ["N", 0.8333, 0.5, 0.1149], ["N", 0.0, 0.8333, 0.1149], ["N", 1.0, 0.3333, 0.1149], ["Ga", 0.1667, 0.6667, 0.1534], ["Ga", 0.3333, 1.0, 0.1534], ["Ga", 0.1667, 0.1667, 0.1534], ["Ga", 0.3333, 0.5, 0.1534], ["Ga", 0.5, 0.8333, 0.1534], ["Ga", 0.5, 0.3333, 0.1534], ["Ga", 0.6667, 0.6667, 0.1534], ["Ga", 0.8333, 1.0, 0.1534], ["Ga", 0.6667, 0.1667, 0.1534], ["Ga", 0.8333, 0.5, 0.1534], ["Ga", 0.0, 0.8333, 0.1534], ["Ga", 1.0, 0.3333, 0.1534], ["N", 0.0, 0.5, 0.166], ["N", 0.1667, 0.8333, 0.166], ["N", 0.0, 0.0, 0.166], ["N", 0.1667, 0.3333, 0.166], ["N", 0.3333, 0.6667, 0.166], ["N", 0.3333, 0.1667, 0.166], ["N", 0.5, 0.5, 0.166], ["N", 0.6667, 0.8333, 0.166], ["N", 0.5, 0.0, 0.166], ["N", 0.6667, 0.3333, 0.166], ["N", 0.8333, 0.6667, 0.166], ["N", 0.8333, 0.1667, 0.166], ["Ga", 0.0, 0.5, 0.2045], ["Ga", 0.1667, 0.8333, 0.2045], ["Ga", 0.0, 0.0, 0.2045], ["Ga", 0.1667, 0.3333, 0.2045], ["Ga", 0.3333, 0.6667, 0.2045], ["Ga", 0.3333, 0.1667, 0.2045], ["Ga", 0.5, 0.5, 0.2045], ["Ga", 0.6667, 0.8333, 0.2045], ["Ga", 0.5, 0.0, 0.2045], ["Ga", 0.6667, 0.3333, 0.2045], ["Ga", 0.8333, 0.6667, 0.2045], ["Ga", 0.8333, 0.1667, 0.2045], ["N", 0.1667, 0.6667, 0.2171], ["N", 0.3333, 1.0, 0.2171], ["N", 0.1667, 0.1667, 0.2171], ["N", 0.3333, 0.5, 0.2171], ["N", 0.5, 0.8333, 0.2171], ["N", 0.5, 0.3333, 0.2171], ["N", 0.6667, 0.6667, 0.2171], ["N", 0.8333, 1.0, 0.2171], ["N", 0.6667, 0.1667, 0.2171], ["N", 0.8333, 0.5, 0.2171], ["N", 0.0, 0.8333, 0.2171], ["N", 1.0, 0.3333, 0.2171], ["H", 0.3333, 1.0, 0.2372], ["H", 0.1667, 0.1667, 0.2372], ["H", 0.3333, 0.5, 0.2372], ["H", 0.5, 0.8333, 0.2372], ["H", 0.6667, 0.6667, 0.2372], ["H", 0.6667, 0.1667, 0.2372], ["H", 0.8333, 0.5, 0.2372], ["H", 0.0, 0.8333, 0.2372], ["H", 1.0, 0.3333, 0.2372], ["Mg", 0.5707, 0.2519, 0.8176], ["Ba", 0.3298, 0.8674, 0.9301], ["O", 0.7103, 0.8872, 0.749], ["O", 0.5908, 0.6652, 0.6386], ["O", 0.1681, 0.4991, 0.5734], ["O", 0.2193, 0.5027, 0.8038], ["Mg", 0.941, 0.7655, 0.8152], ["O", 0.2793, 0.6538, 0.9625], ["O", 0.3193, 0.3163, 0.7738], ["O", 0.4217, 0.075, 0.8045], ["O", 0.7928, 0.4117, 0.6477], ["O", 0.6317, 0.1816, 0.849], ["Mg", 0.5699, 0.6894, 0.7525], ["Ba", 0.9655, 0.5322, 0.9468], ["Mg", 0.0329, 0.8767, 0.9463], ["O", 0.5021, 0.8703, 0.8967], ["O", 0.1434, 0.9543, 0.9128], ["Mg", 0.6601, 0.8578, 0.6539], ["Ba", 0.6666, 0.3773, 0.8897], ["Ba", 0.4624, 0.5947, 0.6933], ["O", 0.3811, 0.3031, 0.9084], ["Ba", 0.6863, 0.1441, 0.7563], ["O", 0.1097, 0.4559, 0.6375], ["Mg", 0.7828, 0.1484, 0.8329], ["O", 0.7273, 0.8337, 0.6888], ["O", 0.6763, 0.6704, 0.9072], ["Ba", 0.0137, 0.046, 0.6686], ["Ba", 0.8689, 0.5535, 0.7649], ["Ba", 0.9325, 0.4934, 0.6077], ["O", 0.1805, 0.7986, 0.7438], ["Mg", 0.0208, 0.4468, 0.8025], ["O", 0.2685, 0.1917, 0.6437], ["Ba", 0.8057, 0.6488, 0.6629], ["Mg", 0.0154, 0.1709, 0.9508], ["Mg", 0.6453, 0.6672, 0.6019], ["O", 0.7844, 0.0308, 0.8643], ["O", 0.3711, 0.6087, 0.7468], ["Mg", 0.6666, 0.4556, 0.7143], ["O", 0.2793, 0.5138, 0.8837], ["Mg", 0.3942, 0.7145, 0.8729], ["O", 0.2349, 0.9052, 0.6829], ["O", 0.1847, 0.1958, 0.8663], ["O", 0.0085, 0.1292, 0.9143], ["O", 0.4622, 0.9668, 0.5923], ["Ba", 0.3203, 0.0245, 0.852], ["O", 0.5585, 0.6611, 0.7911], ["O", 0.9074, 0.8227, 0.7807], ["O", 0.665, 0.8401, 0.5885], ["O", 0.5839, 0.2909, 0.7379], ["O", 0.8984, 0.606, 0.7073], ["Ba", 0.3811, 0.7082, 0.6141], ["Ba", 0.3603, 0.5315, 0.9326], ["O", 0.85, 0.1804, 0.9627], ["Ba", 0.3989, 0.7762, 0.8096], ["O", 0.0928, 0.9366, 0.83], ["O", 0.2937, 0.7881, 0.853], ["Ba", 0.0739, 0.2849, 0.7394], ["Ba", 0.4153, 0.2366, 0.9518], ["Mg", 0.7066, 0.8719, 0.8393], ["O", 0.9845, 0.6094, 0.8099], ["Mg", 0.3517, 0.5059, 0.7793], ["Mg", 0.1134, 0.7411, 0.7068], ["Ba", 0.9046, 0.8477, 0.73], ["O", 0.8131, 0.665, 0.5902], ["Ba", 0.7275, 0.9353, 0.9218], ["O", 0.4914, 0.8934, 0.7155], ["Ba", 0.9664, 0.9249, 0.8732], ["O", 0.8657, 0.1863, 0.5887], ["Ba", 0.1441, 0.2429, 0.8192], ["Ba", 0.1481, 0.2967, 0.6127], ["O", 0.2264, 0.6502, 0.6985], ["Ba", 0.5188, 0.3762, 0.6332], ["Mg", 0.7543, 0.8627, 0.7851], ["O", 0.5245, 0.4503, 0.8538], ["Mg", 0.9821, 0.831, 0.602], ["Mg", 0.6923, 0.9565, 0.7127], ["O", 0.9297, 0.5031, 0.9007], ["O", 0.693, 0.3469, 0.9623], ["Mg", 0.5203, 0.3832, 0.7641], ["O", 0.8156, 0.0269, 0.6385], ["O", 0.1273, 0.7912, 0.5897], ["O", 0.6456, 0.7925, 0.9622], ["O", 0.0009, 0.8486, 0.6393], ["Ba", 0.6625, 0.1365, 0.6241], ["O", 0.0053, 0.008, 0.9655], ["O", 0.5459, 0.4251, 0.6841], ["Mg", 0.1885, 0.1478, 0.9043], ["O", 0.4845, 0.8712, 0.6523], ["Mg", 0.6049, 0.5598, 0.8191], ["O", 0.1528, 0.8275, 0.9649], ["O", 0.5077, 0.0407, 0.963], ["O", 0.4683, 0.5058, 0.5893], ["O", 0.7327, 0.9887, 0.8088], ["Mg", 0.8353, 0.0042, 0.6016], ["Ba", 0.0585, 0.5951, 0.8563], ["O", 0.9212, 0.3462, 0.7707], ["O", 0.6827, 0.1705, 0.9099], ["Mg", 0.6827, 0.6488, 0.9462], ["Mg", 0.3194, 0.7399, 0.7333], ["O", 0.8607, 0.6892, 0.9613], ["O", 0.5299, 0.7215, 0.8488], ["O", 0.9627, 0.3186, 0.8336], ["O", 0.1881, 0.3238, 0.9631], ["O", 0.1155, 0.0922, 0.7203], ["Mg", 0.687, 0.181, 0.9478], ["Ba", 0.9861, 0.2947, 0.8855], ["Mg", 0.3492, 0.382, 0.8745], ["Mg", 0.6239, 0.0499, 0.8788], ["Ba", 0.2102, 0.995, 0.7757], ["Ba", 0.2606, 0.9597, 0.633], ["O", 0.6288, 0.42, 0.7975], ["O", 0.625, 0.5618, 0.7395], ["Mg", 0.6225, 0.6405, 0.8698], ["Mg", 0.3733, 0.8423, 0.684], ["Ba", 0.9665, 0.4137, 0.6798], ["O", 0.0025, 0.0057, 0.5887], ["Ba", 0.3563, 0.1516, 0.7043], ["O", 0.6597, 0.3245, 0.5921], ["O", 0.8433, 0.1585, 0.7141], ["O", 0.5231, 0.4896, 0.9635], ["O", 0.7777, 0.7301, 0.84]]}, "structure_after_r2scan": {"lattice_angstrom": [[9.567, 5.524, 0.0], [-9.567, 5.524, 0.0], [0.0, 0.0, 50.795]], "sites_fractional": [["Ga", 0.0143, 0.5004, 0.5486], ["Ga", 0.1595, 0.8294, 0.5547], ["Ga", 0.9955, 0.0001, 0.5527], ["Ga", 0.1648, 0.352, 0.5488], ["Ga", 0.3165, 0.6497, 0.549], ["Ga", 0.3321, 0.1679, 0.5465], ["Ga", 0.495, 0.4981, 0.5537], ["Ga", 0.6607, 0.8305, 0.5525], ["Ga", 0.4912, 0.9921, 0.5571], ["Ga", 0.6631, 0.3261, 0.5567], ["Ga", 0.8289, 0.663, 0.5538], ["Ga", 0.8287, 0.1656, 0.5533], ["N", 0.1659, 0.6742, 0.5374], ["N", 0.3269, 0.9975, 0.5409], ["N", 0.1651, 0.1749, 0.5413], ["N", 0.3379, 0.4986, 0.5366], ["N", 0.4888, 0.8248, 0.5411], ["N", 0.5015, 0.3342, 0.5406], ["N", 0.6634, 0.6629, 0.5401], ["N", 0.8287, 0.9985, 0.5397], ["N", 0.6577, 0.1589, 0.5413], ["N", 0.8366, 0.4964, 0.5421], ["N", 0.9958, 0.8329, 0.5402], ["N", 0.9904, 0.3259, 0.537], ["Ga", 0.1668, 0.6686, 0.4999], ["Ga", 0.333, 0.9971, 0.5018], ["Ga", 0.1648, 0.1672, 0.501], ["Ga", 0.3354, 0.5004, 0.4995], ["Ga", 0.4992, 0.8333, 0.5022], ["Ga", 0.5028, 0.3359, 0.5015], ["Ga", 0.6666, 0.6667, 0.502], ["Ga", 0.8324, 0.0, 0.5017], ["Ga", 0.6651, 0.1655, 0.5029], ["Ga", 0.8328, 0.4994, 0.5025], ["Ga", 0.9992, 0.8325, 0.5021], ["Ga", 0.9974, 0.3314, 0.4996], ["N", 0.0, 0.5, 0.4886], ["N", 0.1667, 0.8333, 0.4886], ["N", 0.0, 0.0, 0.4886], ["N", 0.1667, 0.3333, 0.4886], ["N", 0.3333, 0.6667, 0.4886], ["N", 0.3333, 0.1667, 0.4886], ["N", 0.5, 0.5, 0.4886], ["N", 0.6667, 0.8333, 0.4886], ["N", 0.5, 0.0, 0.4886], ["N", 0.6667, 0.3333, 0.4886], ["N", 0.8333, 0.6667, 0.4886], ["N", 0.8333, 0.1667, 0.4886], ["Ga", 0.0, 0.5, 0.4501], ["Ga", 0.1667, 0.8333, 0.4501], ["Ga", 0.0, 0.0, 0.4501], ["Ga", 0.1667, 0.3333, 0.4501], ["Ga", 0.3333, 0.6667, 0.4501], ["Ga", 0.3333, 0.1667, 0.4501], ["Ga", 0.5, 0.5, 0.4501], ["Ga", 0.6667, 0.8333, 0.4501], ["Ga", 0.5, 0.0, 0.4501], ["Ga", 0.6667, 0.3333, 0.4501], ["Ga", 0.8333, 0.6667, 0.4501], ["Ga", 0.8333, 0.1667, 0.4501], ["N", 0.1667, 0.6667, 0.4375], ["N", 0.3333, 1.0, 0.4375], ["N", 0.1667, 0.1667, 0.4375], ["N", 0.3333, 0.5, 0.4375], ["N", 0.5, 0.8333, 0.4375], ["N", 0.5, 0.3333, 0.4375], ["N", 0.6667, 0.6667, 0.4375], ["N", 0.8333, 1.0, 0.4375], ["N", 0.6667, 0.1667, 0.4375], ["N", 0.8333, 0.5, 0.4375], ["N", 0.0, 0.8333, 0.4375], ["N", 1.0, 0.3333, 0.4375], ["Ga", 0.1667, 0.6667, 0.399], ["Ga", 0.3333, 1.0, 0.399], ["Ga", 0.1667, 0.1667, 0.399], ["Ga", 0.3333, 0.5, 0.399], ["Ga", 0.5, 0.8333, 0.399], ["Ga", 0.5, 0.3333, 0.399], ["Ga", 0.6667, 0.6667, 0.399], ["Ga", 0.8333, 1.0, 0.399], ["Ga", 0.6667, 0.1667, 0.399], ["Ga", 0.8333, 0.5, 0.399], ["Ga", 0.0, 0.8333, 0.399], ["Ga", 1.0, 0.3333, 0.399], ["N", 0.0, 0.5, 0.3864], ["N", 0.1667, 0.8333, 0.3864], ["N", 0.0, 0.0, 0.3864], ["N", 0.1667, 0.3333, 0.3864], ["N", 0.3333, 0.6667, 0.3864], ["N", 0.3333, 0.1667, 0.3864], ["N", 0.5, 0.5, 0.3864], ["N", 0.6667, 0.8333, 0.3864], ["N", 0.5, 0.0, 0.3864], ["N", 0.6667, 0.3333, 0.3864], ["N", 0.8333, 0.6667, 0.3864], ["N", 0.8333, 0.1667, 0.3864], ["Ga", 0.0, 0.5, 0.3479], ["Ga", 0.1667, 0.8333, 0.3479], ["Ga", 0.0, 0.0, 0.3479], ["Ga", 0.1667, 0.3333, 0.3479], ["Ga", 0.3333, 0.6667, 0.3479], ["Ga", 0.3333, 0.1667, 0.3479], ["Ga", 0.5, 0.5, 0.3479], ["Ga", 0.6667, 0.8333, 0.3479], ["Ga", 0.5, 0.0, 0.3479], ["Ga", 0.6667, 0.3333, 0.3479], ["Ga", 0.8333, 0.6667, 0.3479], ["Ga", 0.8333, 0.1667, 0.3479], ["N", 0.1667, 0.6667, 0.3352], ["N", 0.3333, 1.0, 0.3352], ["N", 0.1667, 0.1667, 0.3352], ["N", 0.3333, 0.5, 0.3352], ["N", 0.5, 0.8333, 0.3352], ["N", 0.5, 0.3333, 0.3352], ["N", 0.6667, 0.6667, 0.3352], ["N", 0.8333, 1.0, 0.3352], ["N", 0.6667, 0.1667, 0.3352], ["N", 0.8333, 0.5, 0.3352], ["N", 0.0, 0.8333, 0.3352], ["N", 1.0, 0.3333, 0.3352], ["H", 0.3333, 1.0, 0.3152], ["H", 0.1667, 0.1667, 0.3152], ["H", 0.3333, 0.5, 0.3152], ["H", 0.5, 0.8333, 0.3152], ["H", 0.6667, 0.6667, 0.3152], ["H", 0.6667, 0.1667, 0.3152], ["H", 0.8333, 0.5, 0.3152], ["H", 0.0, 0.8333, 0.3152], ["H", 1.0, 0.3333, 0.3152], ["Ga", 0.0058, 0.5021, 0.0088], ["Ga", 0.1667, 0.8346, 0.9998], ["Ga", 0.9992, 0.9991, 0.0005], ["Ga", 0.1799, 0.3402, 0.9985], ["Ga", 0.3303, 0.669, 0.9966], ["Ga", 0.3331, 0.1651, 0.0106], ["Ga", 0.5082, 0.5057, 0.9987], ["Ga", 0.6647, 0.8292, 0.997], ["Ga", 0.5054, 0.005, 0.9979], ["Ga", 0.6753, 0.3368, 0.998], ["Ga", 0.8423, 0.676, 0.998], ["Ga", 0.837, 0.1669, 0.9989], ["N", 0.1701, 0.6713, 0.014], ["N", 0.3369, 0.9989, 0.0133], ["N", 0.1669, 0.169, 0.0139], ["N", 0.3413, 0.5071, 0.0117], ["N", 0.4994, 0.8348, 0.0107], ["N", 0.5052, 0.3342, 0.0125], ["N", 0.6738, 0.6684, 0.0123], ["N", 0.8306, 0.9985, 0.0121], ["N", 0.6727, 0.1707, 0.0123], ["N", 0.8373, 0.505, 0.0123], ["N", 0.003, 0.8363, 0.0135], ["N", 0.0074, 0.3339, 0.0124], ["Ga", 0.1703, 0.6697, 0.052], ["Ga", 0.3342, 0.9964, 0.0519], ["Ga", 0.1633, 0.1667, 0.0522], ["Ga", 0.3349, 0.502, 0.05], ["Ga", 0.5004, 0.8332, 0.0494], ["Ga", 0.5043, 0.3375, 0.0515], ["Ga", 0.6682, 0.6682, 0.0503], ["Ga", 0.8313, 0.9985, 0.0503], ["Ga", 0.6672, 0.1667, 0.0503], ["Ga", 0.8314, 0.5014, 0.0513], ["Ga", 0.9996, 0.8331, 0.051], ["Ga", 0.0004, 0.3303, 0.0515], ["N", 0.0, 0.5, 0.0637], ["N", 0.1667, 0.8333, 0.0637], ["N", 0.0, 0.0, 0.0637], ["N", 0.1667, 0.3333, 0.0637], ["N", 0.3333, 0.6667, 0.0637], ["N", 0.3333, 0.1667, 0.0637], ["N", 0.5, 0.5, 0.0637], ["N", 0.6667, 0.8333, 0.0637], ["N", 0.5, 0.0, 0.0637], ["N", 0.6667, 0.3333, 0.0637], ["N", 0.8333, 0.6667, 0.0637], ["N", 0.8333, 0.1667, 0.0637], ["Ga", 0.0, 0.5, 0.1023], ["Ga", 0.1667, 0.8333, 0.1023], ["Ga", 0.0, 0.0, 0.1023], ["Ga", 0.1667, 0.3333, 0.1023], ["Ga", 0.3333, 0.6667, 0.1023], ["Ga", 0.3333, 0.1667, 0.1023], ["Ga", 0.5, 0.5, 0.1023], ["Ga", 0.6667, 0.8333, 0.1023], ["Ga", 0.5, 0.0, 0.1023], ["Ga", 0.6667, 0.3333, 0.1023], ["Ga", 0.8333, 0.6667, 0.1023], ["Ga", 0.8333, 0.1667, 0.1023], ["N", 0.1667, 0.6667, 0.1149], ["N", 0.3333, 1.0, 0.1149], ["N", 0.1667, 0.1667, 0.1149], ["N", 0.3333, 0.5, 0.1149], ["N", 0.5, 0.8333, 0.1149], ["N", 0.5, 0.3333, 0.1149], ["N", 0.6667, 0.6667, 0.1149], ["N", 0.8333, 1.0, 0.1149], ["N", 0.6667, 0.1667, 0.1149], ["N", 0.8333, 0.5, 0.1149], ["N", 0.0, 0.8333, 0.1149], ["N", 1.0, 0.3333, 0.1149], ["Ga", 0.1667, 0.6667, 0.1534], ["Ga", 0.3333, 1.0, 0.1534], ["Ga", 0.1667, 0.1667, 0.1534], ["Ga", 0.3333, 0.5, 0.1534], ["Ga", 0.5, 0.8333, 0.1534], ["Ga", 0.5, 0.3333, 0.1534], ["Ga", 0.6667, 0.6667, 0.1534], ["Ga", 0.8333, 1.0, 0.1534], ["Ga", 0.6667, 0.1667, 0.1534], ["Ga", 0.8333, 0.5, 0.1534], ["Ga", 0.0, 0.8333, 0.1534], ["Ga", 1.0, 0.3333, 0.1534], ["N", 0.0, 0.5, 0.166], ["N", 0.1667, 0.8333, 0.166], ["N", 0.0, 0.0, 0.166], ["N", 0.1667, 0.3333, 0.166], ["N", 0.3333, 0.6667, 0.166], ["N", 0.3333, 0.1667, 0.166], ["N", 0.5, 0.5, 0.166], ["N", 0.6667, 0.8333, 0.166], ["N", 0.5, 0.0, 0.166], ["N", 0.6667, 0.3333, 0.166], ["N", 0.8333, 0.6667, 0.166], ["N", 0.8333, 0.1667, 0.166], ["Ga", 0.0, 0.5, 0.2045], ["Ga", 0.1667, 0.8333, 0.2045], ["Ga", 0.0, 0.0, 0.2045], ["Ga", 0.1667, 0.3333, 0.2045], ["Ga", 0.3333, 0.6667, 0.2045], ["Ga", 0.3333, 0.1667, 0.2045], ["Ga", 0.5, 0.5, 0.2045], ["Ga", 0.6667, 0.8333, 0.2045], ["Ga", 0.5, 0.0, 0.2045], ["Ga", 0.6667, 0.3333, 0.2045], ["Ga", 0.8333, 0.6667, 0.2045], ["Ga", 0.8333, 0.1667, 0.2045], ["N", 0.1667, 0.6667, 0.2171], ["N", 0.3333, 1.0, 0.2171], ["N", 0.1667, 0.1667, 0.2171], ["N", 0.3333, 0.5, 0.2171], ["N", 0.5, 0.8333, 0.2171], ["N", 0.5, 0.3333, 0.2171], ["N", 0.6667, 0.6667, 0.2171], ["N", 0.8333, 1.0, 0.2171], ["N", 0.6667, 0.1667, 0.2171], ["N", 0.8333, 0.5, 0.2171], ["N", 0.0, 0.8333, 0.2171], ["N", 1.0, 0.3333, 0.2171], ["H", 0.3333, 1.0, 0.2372], ["H", 0.1667, 0.1667, 0.2372], ["H", 0.3333, 0.5, 0.2372], ["H", 0.5, 0.8333, 0.2372], ["H", 0.6667, 0.6667, 0.2372], ["H", 0.6667, 0.1667, 0.2372], ["H", 0.8333, 0.5, 0.2372], ["H", 0.0, 0.8333, 0.2372], ["H", 1.0, 0.3333, 0.2372], ["Mg", 0.5806, 0.2524, 0.8172], ["Ba", 0.3326, 0.8681, 0.9294], ["O", 0.7167, 0.8888, 0.7489], ["O", 0.5908, 0.6618, 0.6388], ["O", 0.168, 0.4981, 0.574], ["O", 0.2279, 0.5113, 0.8044], ["Mg", 0.9483, 0.7701, 0.815], ["O", 0.2744, 0.6499, 0.9627], ["O", 0.3245, 0.3206, 0.7744], ["O", 0.4323, 0.0743, 0.8043], ["O", 0.7829, 0.4048, 0.648], ["O", 0.6399, 0.1856, 0.8491], ["Mg", 0.5779, 0.6904, 0.7527], ["Ba", 0.9716, 0.5327, 0.9464], ["Mg", 0.039, 0.881, 0.9459], ["O", 0.5114, 0.8753, 0.8977], ["O", 0.1543, 0.9629, 0.913], ["Mg", 0.6607, 0.8545, 0.6542], ["Ba", 0.6753, 0.3831, 0.8891], ["Ba", 0.4606, 0.5918, 0.6947], ["O", 0.3896, 0.3091, 0.9083], ["Ba", 0.6924, 0.1434, 0.7565], ["O", 0.097, 0.4437, 0.6381], ["Mg", 0.79, 0.1519, 0.8329], ["O", 0.7297, 0.8324, 0.6889], ["O", 0.6849, 0.6738, 0.9073], ["Ba", 0.0142, 0.0501, 0.6694], ["Ba", 0.874, 0.5553, 0.7648], ["Ba", 0.9254, 0.4861, 0.6088], ["O", 0.1838, 0.7994, 0.7433], ["Mg", 0.0287, 0.4512, 0.8021], ["O", 0.263, 0.1888, 0.6425], ["Ba", 0.805, 0.6482, 0.6641], ["Mg", 0.0202, 0.1741, 0.9505], ["Mg", 0.644, 0.6646, 0.6022], ["O", 0.793, 0.0351, 0.8644], ["O", 0.379, 0.6112, 0.7468], ["Mg", 0.6664, 0.451, 0.7148], ["O", 0.2882, 0.52, 0.8844], ["Mg", 0.4027, 0.7209, 0.8733], ["O", 0.2371, 0.9016, 0.6826], ["O", 0.1942, 0.2028, 0.8659], ["O", 0.0161, 0.1349, 0.914], ["O", 0.4614, 0.9642, 0.5919], ["Ba", 0.3294, 0.0328, 0.8517], ["O", 0.567, 0.6652, 0.7915], ["O", 0.9164, 0.8291, 0.7806], ["O", 0.664, 0.8374, 0.5885], ["O", 0.5845, 0.2865, 0.7385], ["O", 0.9005, 0.5995, 0.7072], ["Ba", 0.3815, 0.7075, 0.6143], ["Ba", 0.3686, 0.538, 0.9325], ["O", 0.8537, 0.1817, 0.9627], ["Ba", 0.4117, 0.7855, 0.81], ["O", 0.1012, 0.941, 0.8298], ["O", 0.3031, 0.7964, 0.8538], ["Ba", 0.0838, 0.2874, 0.7399], ["Ba", 0.4155, 0.2356, 0.9511], ["Mg", 0.7147, 0.8765, 0.8391], ["O", 0.9925, 0.615, 0.8097], ["Mg", 0.3583, 0.5108, 0.7798], ["Mg", 0.1165, 0.7357, 0.7066], ["Ba", 0.9113, 0.8489, 0.73], ["O", 0.8123, 0.6636, 0.5901], ["Ba", 0.7357, 0.9367, 0.9218], ["O", 0.4963, 0.8987, 0.7155], ["Ba", 0.9765, 0.9315, 0.8724], ["O", 0.8622, 0.1839, 0.5886], ["Ba", 0.1497, 0.246, 0.8185], ["Ba", 0.1423, 0.2915, 0.6129], ["O", 0.2337, 0.6488, 0.6988], ["Ba", 0.5164, 0.3756, 0.6346], ["Mg", 0.761, 0.8657, 0.7852], ["O", 0.5344, 0.4568, 0.8541], ["Mg", 0.9811, 0.829, 0.6024], ["Mg", 0.6968, 0.9573, 0.7126], ["O", 0.9413, 0.5111, 0.9009], ["O", 0.6965, 0.3474, 0.9623], ["Mg", 0.5248, 0.3829, 0.7646], ["O", 0.8139, 0.0248, 0.6385], ["O", 0.1267, 0.7908, 0.5896], ["O", 0.6456, 0.79, 0.9622], ["O", 0.9981, 0.8472, 0.6397], ["Ba", 0.6578, 0.1317, 0.6248], ["O", 0.0051, 0.0084, 0.9652], ["O", 0.5423, 0.4187, 0.6851], ["Mg", 0.1959, 0.1546, 0.9038], ["O", 0.4866, 0.8698, 0.652], ["Mg", 0.6145, 0.5625, 0.819], ["O", 0.1612, 0.8373, 0.9649], ["O", 0.5111, 0.0408, 0.9627], ["O", 0.4671, 0.5065, 0.5889], ["O", 0.7388, 0.9924, 0.8086], ["Mg", 0.833, 0.0023, 0.6017], ["Ba", 0.0681, 0.6005, 0.8554], ["O", 0.9294, 0.3489, 0.7705], ["O", 0.6925, 0.1768, 0.9097], ["Mg", 0.6879, 0.6486, 0.9462], ["Mg", 0.3257, 0.7429, 0.7336], ["O", 0.8662, 0.6908, 0.9615], ["O", 0.5389, 0.729, 0.8495], ["O", 0.9694, 0.3227, 0.8334], ["O", 0.1948, 0.3241, 0.9633], ["O", 0.1213, 0.0942, 0.7197], ["Mg", 0.6906, 0.1821, 0.9474], ["Ba", 0.9931, 0.2993, 0.8849], ["Mg", 0.358, 0.3893, 0.8741], ["Mg", 0.6319, 0.0539, 0.8788], ["Ba", 0.2159, 0.993, 0.7761], ["Ba", 0.2576, 0.9584, 0.6337], ["O", 0.636, 0.4212, 0.7977], ["O", 0.6339, 0.5628, 0.7402], ["Mg", 0.6316, 0.6464, 0.8697], ["Mg", 0.3778, 0.8417, 0.6841], ["Ba", 0.956, 0.4034, 0.6809], ["O", 1.0, 0.0032, 0.5886], ["Ba", 0.3609, 0.1436, 0.7059], ["O", 0.6563, 0.3217, 0.5919], ["O", 0.8496, 0.1597, 0.713], ["O", 0.5273, 0.4895, 0.9636], ["O", 0.786, 0.7349, 0.8398]]}, "definitions": "The barrier for holes is the channel's valence edge less the insulator's, and that for electrons is the insulator's conduction edge less the channel's. By our own rule, the glass's valence edge passes over one filled level for every 20 anions, which in oxides usually puts it 0.2 to 0.7 eV under the highest, and with nitrogen can put it further. Its conduction edge passes over up to as many empty levels that are spread over fewer than ten atoms.", "run_times": ["r²SCAN and HSE06 on the channel's crystal (4 atoms): 11 s on 16 vCPUs (Intel Xeon).", "melt, quench and vibrations of the glass with PET-MAD, 6 runs (108 atoms): 1,715 to 1,792 s each on 4 vCPUs (AMD EPYC).", "r²SCAN relaxation of the glass in the DFT code, 6 runs (108 atoms): 270 to 748 s each on 16 vCPUs (AMD EPYC, Intel Xeon).", "levels of the glass in the DFT code, once with HSE06 and twice with dielectric-dependent PBE0, 6 runs (108 atoms): 452 to 704 s each on 16 vCPUs (AMD EPYC, Intel Xeon).", "melt and quench of the insulator on the channel with PET-MAD, 10 runs (289 atoms): 1,244 to 2,192 s each on 16 vCPUs (AMD EPYC).", "r²SCAN relaxation of the stack in the DFT code, 10 runs (379 atoms): 431 to 1,512 s each on 16 vCPUs (AMD EPYC, Intel Xeon)."]}